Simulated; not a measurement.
{"material": "AgNb₀.₅Sb₀.₅O₃/K₀.₅Ag₀.₅Ta₀.₅Nb₀.₅O₃ on AgNb₀.₅Sb₀.₅O₃(001)", "family": "junctions of perovskite oxides", "design": {"substrate": "AgNb0.5Sb0.5O3", "face": "001", "first": "AgNb0.5Sb0.5O3", "second": "K0.5Ag0.5Ta0.5Nb0.5O3"}, "junction": "AgNb₀.₅Sb₀.₅O₃/K₀.₅Ag₀.₅Ta₀.₅Nb₀.₅O₃ on AgNb₀.₅Sb₀.₅O₃(001)", "structure": "perovskite", "substrate": "AgNb₀.₅Sb₀.₅O₃", "face": "(001)", "method": {"program": "dft", "version": "0.2.0 for most permittivities and relaxations of superlattices", "settings": "PAW at 520 eV. Each layer is relaxed in r²SCAN as a strained bulk crystal. Its band edges are those of a dielectric-dependent hybrid, which is PBE0 with its share of exact exchange set once to the inverse of the layer's electronic permittivity in r²SCAN. r²SCAN adds the shifts from a finer k-mesh and from spin–orbit coupling. The potentials at the atoms of an r²SCAN superlattice line up the two layers, whose middles are held while the interfaces relax, and the barriers are the mean of its two interfaces'."}, "check_against_measurements": {"summary": "The barrier for holes was compared with five measured junctions (Schafranek et al., 2011; Treske et al., 2015; Baniecki et al., 2017; Kim et al., 2019; Hoffmann et al., 2026), which are too few for a verdict. Two of the five are photoemission values that their authors think 0.3 and 0.4 eV too small, and two more junctions were left out since laboratories disagree. Its mean error was 0.58 eV in a value, more than the measured values' mean size of 0.34 eV, and 0.43 eV in a change between two junctions, which beats predicting no change (0.73 eV) only through one of the five. Two barriers calculated as 1.1 eV were measured as 0.16 and 0.30 eV, and one calculated as −0.54 eV as 0.15 eV. HSE06, which hadn't been chosen beforehand, did better on the same five, with 0.37 eV in a value and 0.16 eV in a change. The barrier for electrons did worse than predicting no change, with a mean error of 1.2 eV on six junctions, whose values were derived from valence offsets and gaps, or from tunnelling fits that their authors call underestimates (Kim et al., 2017 and 2019; Cho et al., 2021). Alloys and the gaps are unchecked.", "properties": {"barrier for holes": {"bar": "missed, with too few cases, an error in a change of 0.43 eV, against a bar of 0.35 and 0.73 for predicting no change, and an error in a value of 0.58 eV, against a bar of 0.17", "least_change_taken_as_resolved": "0.75 eV"}}, "failed": {"barrier for electrons": "an error in a change of 0.83 eV, against a bar of 0.13 and 0.27 for predicting no change"}}, "warnings": "An alloy is one small ordered cell, the interfaces are undoped, and the atoms don't vibrate. Whether a layer could be grown, or would relax its strain, separate or take another structure, is untested. Each bulk layer keeps a centre of inversion, so a ferroelectric is calculated unpolarised. The superlattice's free planes can polarise. In five junctions with a titanate, barring their moves in the plane changed the r²SCAN line-up by up to 0.05 eV. Relaxed in the DFT code's r²SCAN, eleven alloys' lattice constants lay from 0.1% below to 0.8% above the interpolated ones, so an alloy's strains can be out by that much. Two B cations in equal amounts are in rock-salt order, whose gap may be far from a random alloy's. The layers share an AO plane at one interface and a BO₂ plane at the other, and the barriers are the mean of the two. Those planes leave no charge even where the cations' valences differ, so any electron gas is left out.", "definitions": "The barrier for electrons is the second layer's conduction edge less the first's, and that for holes is the first's valence edge less the second's. Of the four methods, the last is the result, and the only one that the check against measurements speaks of. The substrate only sets the lattice in the plane. Strain is positive under tension, against a lattice that in an alloy is interpolated linearly between calculated ones.", "barriers_from_the_first_layer_into_the_second_eV": {"r²SCAN": {"electrons": -0.45, "holes": 0.235}, "HSE06": {"electrons": -0.442, "holes": 0.156}, "dielectric-dependent hybrid": {"electrons": -0.445, "holes": 0.133}, "that hybrid with spin–orbit coupling": {"electrons": -0.5, "holes": 0.14}}, "calculated_alignment": "staggered (type II)", "layers": [{"material": "AgNb₀.₅Sb₀.₅O₃", "is_an_ordered_model_of_an_alloy": true, "strains_along_the_cell_vectors_in_the_plane_percent": [0.0, 0.0], "principal_strains_in_the_plane_percent": [-0.0, -0.0], "strain_along_the_growth_percent": -0.15, "mean_bonds_A": {"Nb–O": 1.992, "Sb–O": 1.983}, "mean_B_O_B_angles_degrees": {"in the plane": 159.9, "across the plane": 159.7}, "electronic_permittivity_r2scan": 5.58, "share_of_exact_exchange": 0.179, "orbitals_of_the_edges_r2scan": {"valence": {"O 2p": 0.4, "Ag 4d": 0.593}, "conduction": {"O 2s": 0.148, "O 2p": 0.154, "Nb 4d": 0.425, "Sb 5s": 0.255, "Ag 4d": 0.009}}, "gap_eV": {"r²SCAN": 2.262, "HSE06": 3.371, "dielectric-dependent hybrid": 3.45, "that hybrid with spin–orbit coupling": 3.405}, "structure_before_relaxing_A": {"symbols": ["O", "O", "O", "O", "O", "O", "O", "O", "O", "O", "O", "O", "Nb", "Sb", "Sb", "Nb", "Ag", "Ag", "Ag", "Ag"], "cell": [[5.538, 0.0, 0.0], [0.0, 5.538, 0.0], [0.0, 0.0, 7.832]], "positions": [[1.24605, 1.52295, -0.195798], [4.01505, 1.24605, 0.195798], [1.52295, 4.29195, -0.195798], [4.29195, 4.01505, 0.195798], [0.276903, 0.0, 1.958], [2.492097, 2.769, 1.958], [1.52295, 1.24605, 4.111798], [4.29195, 1.52295, 3.720202], [1.24605, 4.01505, 4.111798], [4.01505, 4.29195, 3.720202], [-0.276903, 0.0, 5.874], [3.045903, 2.769, 5.874], [0.0, 0.0, 0.0], [2.769, 2.769, 0.0], [0.0, 0.0, 3.916], [2.769, 2.769, 3.916], [2.769, 0.0, 1.958], [0.0, 2.769, 1.958], [2.769, 0.0, 5.874], [0.0, 2.769, 5.874]]}, "structure_after_relaxing_A": {"symbols": ["O", "O", "O", "O", "O", "O", "O", "O", "O", "O", "O", "O", "Nb", "Sb", "Sb", "Nb", "Ag", "Ag", "Ag", "Ag"], "cell": [[5.538, 0.0, 0.0], [0.0, 5.538, 0.0], [0.000484, 0.099369, 7.819885]], "positions": [[1.214702, 1.658966, 7.574256], [3.975342, 1.213865, 0.246432], [1.563142, 4.423504, 7.573454], [4.323782, 3.978403, 0.24563], [0.349492, 0.023445, 1.959479], [2.41975, 2.79524, 1.950464], [1.555024, 1.259088, 4.155573], [4.3319, 1.604819, 3.663511], [1.206584, 4.03255, 4.156374], [3.98346, 4.378281, 3.664313], [5.188992, 0.075924, 5.860406], [3.118734, 2.842129, 5.869422], [0.0, 0.0, 0.0], [2.769, 2.769, -0.0], [0.000242, 0.049685, 3.909943], [2.769242, 2.818685, 3.909943], [2.766289, 0.033722, 1.963857], [0.002953, 2.784962, 1.946086], [2.772195, 0.065647, 5.856028], [-0.002469, 2.852407, 5.8738]]}}, {"material": "K₀.₅Ag₀.₅Ta₀.₅Nb₀.₅O₃", "is_an_ordered_model_of_an_alloy": true, "strains_along_the_cell_vectors_in_the_plane_percent": [-1.12, -1.12], "principal_strains_in_the_plane_percent": [-1.12, -1.12], "strain_along_the_growth_percent": 0.81, "mean_bonds_A": {"Ta–O": 1.98, "Nb–O": 1.982}, "mean_B_O_B_angles_degrees": {"in the plane": 167.9, "across the plane": 169.9}, "electronic_permittivity_r2scan": 5.79, "share_of_exact_exchange": 0.173, "orbitals_of_the_edges_r2scan": {"valence": {"O 2p": 0.477, "Ag 4d": 0.522}, "conduction": {"Ta 5d": 0.423, "Nb 4d": 0.57}}, "gap_eV": {"r²SCAN": 2.046, "HSE06": 3.084, "dielectric-dependent hybrid": 3.138, "that hybrid with spin–orbit coupling": 3.045}, "structure_before_relaxing_A": {"symbols": ["O", "O", "O", "O", "O", "O", "O", "O", "O", "O", "O", "O", "Ta", "Nb", "Nb", "Ta", "K", "Ag", "K", "Ag"], "cell": [[5.538, 0.0, 0.0], [0.0, 5.538, 0.0], [0.0, 0.0, 7.974943]], "positions": [[1.24605, 1.52295, -0.199374], [4.01505, 1.24605, 0.199374], [1.52295, 4.29195, -0.199374], [4.29195, 4.01505, 0.199374], [0.2769, 0.0, 1.993736], [2.4921, 2.769, 1.993736], [1.24605, 1.52295, 4.186845], [4.01505, 1.24605, 3.788098], [1.52295, 4.29195, 4.186845], [4.29195, 4.01505, 3.788098], [-0.2769, 0.0, 5.981207], [3.0459, 2.769, 5.981207], [0.0, 0.0, 0.0], [2.769, 2.769, 0.0], [0.0, 0.0, 3.987471], [2.769, 2.769, 3.987471], [2.769, 0.0, 1.993736], [0.0, 2.769, 1.993736], [2.769, 0.0, 5.981207], [0.0, 2.769, 5.981207]]}, "structure_after_relaxing_A": {"symbols": ["O", "O", "O", "O", "O", "O", "O", "O", "O", "O", "O", "O", "Ta", "Nb", "Nb", "Ta", "K", "Ag", "K", "Ag"], "cell": [[5.538, 0.0, 0.0], [0.0, 5.538, 0.0], [-0.000489, -0.000303, 7.985152]], "positions": [[1.266664, 1.501136, 7.802546], [4.033314, 1.265737, 7.6e-05], [1.504197, 4.27196, 7.985076], [4.270847, 4.036561, 0.182606], [0.092543, 0.149627, 1.992445], [2.618555, 2.67673, 2.000202], [1.267359, 1.501675, 4.175207], [4.034494, 1.26416, 3.991846], [1.503017, 4.273537, 3.993306], [4.270152, 4.036022, 3.809945], [5.444968, -0.149931, 5.992707], [2.918956, 2.860966, 5.98495], [0.0, 0.0, -0.0], [2.769, 2.769, -0.0], [-0.000244, -0.000152, 3.992576], [2.768756, 2.768848, 3.992576], [2.789718, -0.021037, 1.996244], [0.01353, 2.755058, 1.996305], [2.747794, 0.020733, 5.988908], [-0.014019, 2.782638, 5.988847]]}}], "superlattice": {"thicknesses_A": {"AgNb₀.₅Sb₀.₅O₃": 21.5, "K₀.₅Ag₀.₅Ta₀.₅Nb₀.₅O₃": 26.0}, "atoms_held": [1, 3, 6, 8, 11, 14, 17, 20, 23, 26, 29, 31, 34, 36, 39, 42, 45, 48, 51, 53, 56, 59, 63, 66, 70, 73, 76, 79, 82, 85, 89, 92, 95, 98, 102, 105, 108, 111, 115, 118], "structure_before_relaxing_A": {"symbols": ["O", "O", "O", "O", "O", "O", "O", "O", "O", "O", "O", "O", "O", "O", "O", "O", "O", "O", "O", "O", "O", "O", "O", "O", "O", "O", "O", "O", "O", "O", "O", "O", "O", "Nb", "Nb", "Nb", "Sb", "Sb", "Sb", "Sb", "Sb", "Nb", "Nb", "Nb", "Ag", "Ag", "Ag", "Ag", "Ag", "Ag", "Ag", "Ag", "Ag", "Ag", "Ag", "O", "O", "O", "O", "O", "O", "O", "O", "O", "O", "O", "O", "O", "O", "O", "O", "O", "O", "O", "O", "O", "O", "O", "O", "O", "O", "O", "O", "O", "O", "O", "O", "O", "O", "O", "O", "O", "O", "O", "Ta", "Ta", "Ta", "Nb", "Nb", "Nb", "Nb", "Nb", "Nb", "Nb", "Ta", "Ta", "Ta", "K", "K", "K", "Ag", "Ag", "Ag", "K", "K", "K", "K", "Ag", "Ag", "Ag"], "cell": [[5.538, 0.0, 0.0], [0.0, 5.538, 0.0], [-0.000258, 0.27228, 47.456428]], "positions": [[1.21396, 1.831877, 47.210798], [1.214702, 1.658966, 7.574256], [1.215186, 1.758335, 15.394141], [3.975826, 1.313234, 8.066317], [3.97631, 1.412603, 15.886202], [1.5624, 4.596415, 47.209996], [1.563142, 4.423504, 7.573454], [1.563626, 4.522873, 15.393339], [4.324266, 4.077772, 8.065515], [4.32475, 4.177141, 15.8854], [0.349492, 0.023445, 1.959479], [0.349976, 0.122814, 9.779364], [0.35046, 0.222183, 17.599249], [2.41975, 2.79524, 1.950464], [2.420234, 2.894609, 9.770349], [2.420718, 2.993978, 17.590234], [1.555024, 1.259088, 4.155573], [1.555508, 1.358457, 11.975458], [1.555992, 1.457826, 19.795343], [4.3319, 1.604819, 3.663511], [4.332384, 1.704188, 11.483396], [4.332868, 1.803557, 19.303281], [1.206584, 4.03255, 4.156374], [1.207068, 4.131919, 11.976259], [1.207552, 4.231288, 19.796144], [3.98346, 4.378281, 3.664313], [3.983944, 4.47765, 11.484198], [3.984428, 4.577019, 19.304083], [5.188992, 0.075924, 5.860406], [5.189476, 0.175293, 13.680291], [3.118734, 2.842129, 5.869422], [3.119218, 2.941498, 13.689307], [3.119702, 3.040867, 21.509192], [0.0, -0.0, -0.0], [0.000484, 0.099369, 7.819885], [0.000968, 0.198738, 15.63977], [2.769484, 2.868369, 7.819885], [2.769968, 2.967738, 15.63977], [0.000242, 0.049685, 3.909943], [0.000726, 0.149054, 11.729828], [0.00121, 0.248423, 19.549713], [2.769242, 2.818685, 3.909943], [2.769726, 2.918054, 11.729828], [2.77021, 3.017423, 19.549713], [2.766289, 0.033722, 1.963857], [2.766773, 0.133091, 9.783742], [2.767257, 0.23246, 17.603627], [0.002953, 2.784962, 1.946086], [0.003437, 2.884331, 9.765971], [0.003921, 2.9837, 17.585856], [2.772195, 0.065647, 5.856028], [2.772679, 0.165016, 13.675913], [5.535531, 2.852407, 5.8738], [5.536015, 2.951776, 13.693685], [5.536499, 3.051145, 21.51357], [1.268362, 1.774628, 23.318366], [1.267873, 1.774325, 31.303518], [1.267384, 1.774022, 39.28867], [4.034523, 1.538926, 23.501048], [4.034034, 1.538623, 31.4862], [4.033545, 1.53832, 39.471352], [4.033314, 1.265737, 7.6e-05], [1.505895, 4.545452, 23.500896], [1.505406, 4.545149, 31.486048], [1.504917, 4.544846, 39.4712], [4.272056, 4.30975, 23.683578], [4.271567, 4.309447, 31.66873], [4.271078, 4.309144, 39.653882], [4.270847, 4.036561, 0.182606], [0.093752, 0.422816, 25.493417], [0.093263, 0.422513, 33.478569], [0.092774, 0.42221, 41.463721], [2.619764, 2.949919, 25.501174], [2.619275, 2.949616, 33.486326], [2.618786, 2.949313, 41.471478], [1.268568, 1.774864, 27.676179], [1.268079, 1.774561, 35.661331], [1.26759, 1.774258, 43.646483], [4.035703, 1.537349, 27.492818], [4.035214, 1.537046, 35.47797], [4.034725, 1.536743, 43.463122], [1.504226, 4.546726, 27.494278], [1.503737, 4.546423, 35.47943], [1.503248, 4.54612, 43.464582], [4.271361, 4.309211, 27.310917], [4.270872, 4.308908, 35.296069], [4.270383, 4.308605, 43.281221], [5.446666, 0.123561, 21.508527], [5.446177, 5.661258, 29.493679], [5.445688, 5.660955, 37.478831], [5.445199, 5.660652, 45.463983], [2.920165, 3.134155, 29.485922], [2.919676, 3.133852, 37.471074], [2.919187, 3.133549, 45.456226], [0.001209, 0.273189, 23.500972], [0.00072, 0.272886, 31.486124], [0.000231, 0.272583, 39.471276], [2.770209, 3.042189, 23.500972], [2.76972, 3.041886, 31.486124], [2.769231, 3.041583, 39.471276], [2.769, 2.769, 0.0], [0.000965, 0.273037, 27.493548], [0.000476, 0.272734, 35.4787], [-1.3e-05, 0.272431, 43.463852], [2.769965, 3.042037, 27.493548], [2.769476, 3.041734, 35.4787], [2.768987, 3.041431, 43.463852], [2.790927, 0.252152, 25.497216], [2.790438, 0.251849, 33.482368], [2.789949, 0.251546, 41.46752], [0.014739, 3.028247, 25.497277], [0.01425, 3.027944, 33.482429], [0.013761, 3.027641, 41.467581], [2.749492, 0.294225, 21.504728], [2.749003, 0.293922, 29.48988], [2.748514, 0.293619, 37.475032], [2.748025, 0.293316, 45.460184], [5.52519, 3.055827, 29.489819], [5.524701, 3.055524, 37.474971], [5.524212, 3.055221, 45.460123]]}, "structure_after_relaxing_A": {"symbols": ["O", "O", "O", "O", "O", "O", "O", "O", "O", "O", "O", "O", "O", "O", "O", "O", "O", "O", "O", "O", "O", "O", "O", "O", "O", "O", "O", "O", "O", "O", "O", "O", "O", "Nb", "Nb", "Nb", "Sb", "Sb", "Sb", "Sb", "Sb", "Nb", "Nb", "Nb", "Ag", "Ag", "Ag", "Ag", "Ag", "Ag", "Ag", "Ag", "Ag", "Ag", "Ag", "O", "O", "O", "O", "O", "O", "O", "O", "O", "O", "O", "O", "O", "O", "O", "O", "O", "O", "O", "O", "O", "O", "O", "O", "O", "O", "O", "O", "O", "O", "O", "O", "O", "O", "O", "O", "O", "O", "O", "Ta", "Ta", "Ta", "Nb", "Nb", "Nb", "Nb", "Nb", "Nb", "Nb", "Ta", "Ta", "Ta", "K", "K", "K", "Ag", "Ag", "Ag", "K", "K", "K", "K", "Ag", "Ag", "Ag"], "cell": [[5.538, 0.0, 0.0], [0.0, 5.538, 0.0], [-0.000258, 0.27228, 47.456428]], "positions": [[1.180426, 1.849956, 47.1684], [1.214702, 1.658966, 7.574256], [1.203207, 1.772451, 15.409703], [3.975826, 1.313234, 8.066317], [3.959999, 1.397006, 15.879162], [1.568625, 4.593635, 47.375258], [1.563142, 4.423504, 7.573454], [1.578834, 4.540013, 15.400667], [4.324266, 4.077772, 8.065515], [4.349458, 4.157352, 15.865657], [0.310291, 0.077157, 1.952879], [0.349976, 0.122814, 9.779364], [0.302389, 0.224179, 17.599813], [2.494122, 2.703986, 1.959111], [2.420234, 2.894609, 9.770349], [2.466086, 3.024933, 17.574712], [1.568676, 1.245526, 4.167501], [1.555508, 1.358457, 11.975458], [1.525329, 1.496743, 19.685489], [4.362169, 1.639936, 3.697777], [4.332384, 1.704188, 11.483396], [4.312009, 1.788886, 19.413576], [1.185402, 4.016869, 4.10074], [1.207068, 4.131919, 11.976259], [1.211402, 4.238773, 19.767126], [3.955988, 4.405362, 3.641814], [3.983944, 4.47765, 11.484198], [3.983377, 4.580856, 19.369789], [5.195016, 0.054979, 5.857305], [5.189476, 0.175293, 13.680291], [3.111558, 2.858664, 5.876008], [3.119218, 2.941498, 13.689307], [2.971829, 3.051406, 21.524528], [-0.00985, 0.138528, -0.023706], [0.000484, 0.099369, 7.819885], [-0.002215, 0.196778, 15.637804], [2.769484, 2.868369, 7.819885], [2.772956, 2.968733, 15.632573], [-0.005541, 0.056472, 3.904036], [0.000726, 0.149054, 11.729828], [0.000993, 0.241708, 19.556249], [2.770926, 2.814755, 3.912886], [2.769726, 2.918054, 11.729828], [2.744988, 3.011939, 19.541696], [2.756837, 0.064928, 1.953092], [2.766773, 0.133091, 9.783742], [2.762103, 0.218682, 17.600891], [0.026758, 2.829217, 1.937233], [0.003437, 2.884331, 9.765971], [-0.00473, 2.972691, 17.605853], [2.775145, 0.060764, 5.85836], [2.772679, 0.165016, 13.675913], [5.539784, 2.854884, 5.870807], [5.536015, 2.951776, 13.693685], [5.516617, 3.013892, 21.554864], [1.269892, 1.777844, 23.364448], [1.267873, 1.774325, 31.303518], [1.282995, 1.758179, 39.289595], [4.045712, 1.55257, 23.583937], [4.034034, 1.538623, 31.4862], [4.038101, 1.531863, 39.474026], [3.933726, 1.151689, 0.112285], [1.497505, 4.537114, 23.479193], [1.505406, 4.545149, 31.486048], [1.507293, 4.537953, 39.462856], [4.248569, 4.333076, 23.676272], [4.271567, 4.309447, 31.66873], [4.28524, 4.296598, 39.652023], [4.351844, 3.941408, 0.167352], [0.108046, 0.39478, 25.499678], [0.093263, 0.422513, 33.478569], [0.105607, 0.407011, 41.462154], [2.613816, 2.965642, 25.521286], [2.619275, 2.949616, 33.486326], [2.614032, 2.956152, 41.467005], [1.275815, 1.76724, 27.684663], [1.268079, 1.774561, 35.661331], [1.281419, 1.760331, 43.638083], [4.052817, 1.542031, 27.490544], [4.035214, 1.537046, 35.47797], [4.02677, 1.516904, 43.434269], [1.521745, 4.555285, 27.51901], [1.503737, 4.546423, 35.47943], [1.502109, 4.530742, 43.490306], [4.284131, 4.298589, 27.321062], [4.270872, 4.308908, 35.296069], [4.291121, 4.29143, 43.253066], [5.399074, 0.251256, 21.534584], [5.441949, 5.661143, 29.497298], [5.445688, 5.660955, 37.478831], [5.408801, 5.663794, 45.463671], [2.929724, 3.130016, 29.492994], [2.919676, 3.133852, 37.471074], [2.980965, 3.109305, 45.444356], [0.012346, 0.222891, 23.523183], [0.00072, 0.272886, 31.486124], [-0.013745, 0.299093, 39.464072], [2.775994, 2.981418, 23.515224], [2.76972, 3.041886, 31.486124], [2.759715, 3.070576, 39.474267], [2.783759, 2.900346, -0.00388], [-0.025972, 0.243332, 27.502912], [0.000476, 0.272734, 35.4787], [0.000794, 0.335471, 43.454107], [2.734759, 3.025731, 27.502571], [2.769476, 3.041734, 35.4787], [2.791849, 3.095056, 43.462572], [2.785044, 0.231016, 25.512415], [2.790438, 0.251849, 33.482368], [2.783992, 0.266852, 41.46107], [-0.003616, 2.99701, 25.512214], [0.01425, 3.027944, 33.482429], [0.03496, 3.053382, 41.45697], [2.772052, 0.232654, 21.545397], [2.746077, 0.291862, 29.49689], [2.748514, 0.293619, 37.475032], [2.743634, 0.34915, 45.441829], [5.511332, 3.039685, 29.49645], [5.524701, 3.055524, 37.474971], [5.562497, 3.139512, 45.421712]]}}, "run_times": ["r²SCAN relaxation of a strained layer in the DFT code, 4 runs (20 atoms): 46 to 61 s each on 16 vCPUs (Intel Xeon).", "r²SCAN bands and permittivity of a strained layer in the DFT code, 2 runs (20 atoms): 161 to 277 s each on 16 vCPUs (Intel Xeon).", "r²SCAN, HSE06, dielectric-dependent hybrid and spin–orbit levels of a strained layer in the DFT code, 2 runs (20 atoms): 150 to 244 s each on 16 vCPUs (AMD EPYC, Intel Xeon).", "r²SCAN relaxation of the superlattice (120 atoms): 266 s on 16 vCPUs (AMD EPYC)."]}